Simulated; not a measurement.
{"formula": "LaFe4B4", "space_group": "P4_2/n", "property": "orbital make-up of the electronic states", "method": {"name": "r²SCAN, with Löwdin's projections of the states", "program": "our DFT code", "known_error": "In our tests on 61 crystals, our DFT code and VASP agreed within 0.05 eV on a centre and 1 point on a share nine times in ten, but another choice of orbitals often changes a share by 10 to 60% of itself, and typically moves a centre by 0.1 eV, or by 0.3 for an early metal's d and 0.7 for a metal's p."}, "notes": ["Our DFT code projects the states on free atoms' orbitals, made orthogonal by Löwdin's method, and our own script averages over energy, so counts and shares are approximate.", "A shell's centre is the mean energy of the middle 80% of its filled states, over all its element's atoms, and its marks are the means around their 10% and 90% points. Its count includes its share of the bonds, so a formally empty shell has one too.", "Energies are from the Fermi level, and states are counted down to −12 eV, or −17 for La 5d and B 2p. A shell may have gaps between its marks, so its centre is a mean and needn't be a level. Weight in a distant band can pull a mark far out, and the centre too.", "Densities of states are of both spins, and are converged to about 5%, except beside narrow peaks and in dips. Those at the Fermi level are averaged over about 0.1 eV, so beside a steep edge they take in its tail.", "The rest of the states lies in shells that aren't named, such as most elements' outer s, or in no orbital, as between the atoms. Most metals' empty p shells aren't projected on, so their neighbours' counts and shares take in part of that weight.", "The d shell of La is wide enough to take in part of the neighbours' states, so its weight in the filled states and at the Fermi level can be too high.", "The f shell of La is empty in the free atom, so its count is mixed in from other states, and its weight in the filled states and at the Fermi level depends much on the projection.", "The remaining notes are on the crystal's structure and ground state.", "r²SCAN puts the magnetic metals Cr, Fe and Co too low in energy beside many of their compounds, so one that has been made can seem unstable, most of all where that element is among its competing phases.", "r²SCAN can give a metal moments that are too large, or that the real one lacks, and can choose the wrong order."], "values": {"filled_shells": {"La 5d": {"electrons_per_atom": 2.2, "centre_eV": -3.71, "lower_mark_eV": -9.1, "upper_mark_eV": -0.9}, "La 4f": {"electrons_per_atom": 0.2, "centre_eV": -2.55, "lower_mark_eV": -6.3, "upper_mark_eV": -0.7}, "Fe 3d": {"electrons_per_atom": 6.7, "centre_eV": -2.79, "lower_mark_eV": -5.1, "upper_mark_eV": -0.9}, "B 2p": {"electrons_per_atom": 2.6, "centre_eV": -4.11, "lower_mark_eV": -8.1, "upper_mark_eV": -1.5}}, "states_at_the_fermi_level_per_eV_per_atom": 0.47, "mean_states_per_eV_per_atom_in_ranges_from_the_fermi_level": {"−1.5 to 0 eV": 0.58, "−0.3 to 0 eV": 0.28, "0 to 0.3 eV": 0.72, "0 to 1.5 eV": 0.66}, "shares_at_the_fermi_level_percent": {"Fe 3d": 78, "B 2p": 9, "La 5d": 8, "La 4f": 1, "the rest": 4}, "states_at_the_fermi_level_per_eV_per_atom_of_its_element": {"La 5d": 0.33, "La 4f": 0.061, "Fe 3d": 0.83, "B 2p": 0.094}}, "structure": {"origin_choice": 2, "cell": {"a": 7.187, "c": 3.865}, "sites": [["La", "2a", 0.25, 0.25, 0.25], ["Fe", "8g", 0.1165, 0.6332, 0.1347], ["B", "8g", 0.0513, 0.9173, 0.1382]], "relaxed_in": "r²SCAN", "starting_structure": "a calculated one from the Alexandria database"}, "ground_state": {"method": "r²SCAN", "program": "our DFT code", "energy_above_hull_meV_per_atom": 69, "magnetic_order": "antiferromagnetic"}, "notes_on_the_results": {"notes": ["Within 1.5 eV of the Fermi level the density of states, per eV and atom and averaged over about 0.1 eV, is highest (0.86) at −1.40 eV. Within 1.5 eV of the Fermi level it is lowest (0.21) at −0.35 eV."]}, "run_times": {"this_property": ["Our DFT code, r²SCAN single point with density of states (36 atoms, 6×6×6 k-mesh, 11×11×11 k-mesh for the density of states, spin-polarised): 8.9 min on 16 vCPUs (AMD EPYC)."]}}